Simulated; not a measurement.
{"film": "amorphous Ga–Zn oxide (Ga:Zn = 1:2)", "defect": "none", "method": "Plane-wave PAW DFT in VASP 6.6.1, with the potentials In_d, Ga_d_GW, Zn, O and H, at 450 eV, in a periodic amorphous cell of about 72 metal atoms, made self-consistent at the one k-point (¼, ¼, ¼). Each run begins with a rough one in PBEsol, which in a charged cell gives a BRMIX warning, as it starts from neutral atoms. Every run is a single point at a structure that r²SCAN relaxed in our DFT code, in a cell that a learned potential had quenched. r²SCAN and LAK are meta-GGAs, and HSE06 is a screened hybrid. A quadrupole coupling, as NMR sees it, is C_Q = eQV_zz/h, where V_zz is the largest principal value in size of the electric field gradient at the nucleus, with the atoms at rest and no spin. η is that tensor's asymmetry, from 0 to 1, and near 1 the sign of C_Q means little. Q is 2.85783 for ²H, −25.58 for ¹⁷O, 772 for ¹¹⁵In, 107 for ⁷¹Ga and 122 for ⁶⁷Zn, in mb (Pyykkö, Mol. Phys. 116, 1328, 2018), the last good to 8%. The cores are frozen, so their polarisation is left out. Semicore r²SCAN frees the s and p shells under the metals' d shells, with their _sv_GW potentials at 520 eV. In, Ga and Zn count as bonded to O within 2.65, 2.35 and 2.5 Å, and to H within 2.45, 2.2 and 2.25, and H to O within 1.3.", "film's_making": "The film is modelled by 7 cubic, periodic and stoichiometric cells of 156 atoms, with no surface and no hydrogen of their own. A learned potential cooled each from a melt, at 30 K/ps from 1,900 to 700 K, at no pressure. Most compositions were cooled more slowly, but those like this one then tend to crystallise. 1 more of this film's cells was dropped for beginning to crystallise. r²SCAN relaxed the cells to zero pressure, though a cube keeps a shear stress of about 1 GPa, and aged them: it put a vacancy (neutral, and +2) or a proton at each O, or a hydride beside each metal atom, relaxed, undid that and relaxed again, and kept any form that was over 0.04 eV lower with no O–O or metal–metal bond. A wider search can still find lower ones. A sputtered or ALD film isn't made so, and its structure may differ.", "known_errors": "Against PySCF's r²SCAN with all electrons in 11 small molecules, the gradients at In, Ga and Zn were on average 10 to 12% too small with the usual potentials, and 2 to 4% with semicore ones, which free the next s and p shells. With either they were about 4% too small at O, and 3% too large at H. In four cells of amorphous InGaZnO₄, semicore potentials raised In's by 10%, Ga's by 9% and Zn's by 4%. No value here is corrected for that. In five defects' cells with the usual potentials, a cutoff of 600 eV or four k-points moved an element's in r²SCAN by under 1% on average. No larger cell was tried, and no second code has repeated a film.", "lab_check": "Against seven measured couplings of Zn, Ga and O in crystalline oxides and hydroxides, r²SCAN's median miss was 20%, which misses our bar of 15%, LAK's 20% and HSE06's 18%. r²SCAN's were 20 to 26% too small at three Ga, 43% at the one Zn, and up to 17% too large at three O. With semicore potentials, which we tried afterwards, its median miss was 18%. We found none at In or H, or in a film.", "series": "Quadrupole couplings: perfect cells of amorphous Ga–Zn oxide (Ga:Zn = 1:2)", "cell": {"name": "cell 1", "atoms": "Ga24 Zn48 O84", "side_Å": 12.56, "film's_density_g/cm³": 5.14}, "⁷¹Ga": {"columns": "the atom (and its neighbours), its shortest and longest bonds in Å, C_Q in MHz in r²SCAN, LAK, HSE06 and semicore r²SCAN, and η in r²SCAN", "rows": ["0 (4 O) 1.81 1.89 9.8 9.8 10.4 -11.0 0.97", "1 (4 O) 1.80 1.90 16.0 15.9 16.6 17.4 0.91", "2 (4 O) 1.81 1.87 -9.7 -9.7 -10.1 -10.8 0.16", "3 (4 O) 1.83 1.86 6.2 6.2 6.5 6.6 0.60", "4 (4 O) 1.80 1.90 15.1 15.3 15.8 16.7 0.50", "5 (4 O) 1.84 1.89 -21.9 -21.9 -22.9 -24.4 0.87", "6 (4 O) 1.81 1.94 -19.2 -19.3 -20.1 -20.8 0.85", "7 (4 O) 1.83 1.85 -8.0 -8.0 -8.5 -8.0 0.67", "8 (4 O) 1.81 1.93 21.7 21.8 22.7 24.0 0.26", "9 (4 O) 1.81 1.92 -25.3 -25.3 -26.3 -27.7 0.99", "10 (5 O) 1.84 2.01 10.4 10.5 10.8 11.9 0.56", "11 (4 O) 1.82 1.92 15.9 15.9 16.7 17.6 0.68", "12 (4 O) 1.81 1.89 11.4 11.3 11.8 12.5 0.74", "13 (4 O) 1.83 1.89 16.3 16.5 17.1 18.0 0.83", "14 (4 O) 1.80 1.91 17.9 17.9 18.6 19.6 0.51", "15 (5 O) 1.89 2.12 -23.6 -23.8 -24.6 -25.3 0.62", "16 (4 O) 1.81 1.88 15.5 15.5 16.2 16.6 0.72", "17 (5 O) 1.87 2.08 -10.7 -11.0 -11.2 -11.9 0.34", "18 (4 O) 1.84 1.86 9.4 9.4 9.8 10.4 0.80", "19 (4 O) 1.81 1.92 -18.6 -18.5 -19.5 -19.9 0.76", "20 (4 O) 1.84 1.87 8.7 8.7 9.0 9.6 0.82", "21 (4 O) 1.81 1.88 11.3 11.2 11.7 12.1 0.65", "22 (4 O) 1.82 1.90 -10.1 -10.2 -10.6 -10.8 0.73", "23 (4 O) 1.82 1.89 20.9 20.8 21.6 22.9 0.48"], "mean_size_of_C_Q_MHz": {"all": {"r²SCAN": 14.7, "LAK": 14.8, "HSE06": 15.4, "semicore r²SCAN": 16.1}, "the 21 with 4 O": {"r²SCAN": 14.7, "LAK": 14.7, "HSE06": 15.4, "semicore r²SCAN": 16.1}, "the 3 with 5 O": {"r²SCAN": 14.9, "LAK": 15.1, "HSE06": 15.5, "semicore r²SCAN": 16.4}}}, "⁶⁷Zn": {"columns": "the atom (and its neighbours), its shortest and longest bonds in Å, C_Q in MHz in r²SCAN, LAK, HSE06 and semicore r²SCAN, and η in r²SCAN", "rows": ["24 (5 O) 1.94 2.45 -13.7 -13.8 -14.3 -13.4 0.58", "25 (4 O) 1.94 2.13 24.4 24.9 24.8 25.8 0.76", "26 (4 O) 1.93 2.12 19.5 19.9 19.8 20.1 0.71", "27 (4 O) 1.91 2.06 22.7 23.0 23.4 23.9 0.72", "28 (4 O) 1.92 2.02 18.3 18.7 18.9 18.6 0.56", "29 (5 O) 1.98 2.30 -14.6 -14.9 -15.0 -14.9 0.92", "30 (4 O) 1.95 2.15 23.4 23.9 23.8 24.8 0.47", "31 (4 O) 1.88 2.04 -23.3 -23.5 -24.4 -23.6 0.21", "32 (4 O) 1.89 2.08 17.6 17.8 18.0 17.3 0.81", "33 (4 O) 1.89 2.45 36.8 37.5 37.9 38.4 0.74", "34 (4 O) 1.94 2.16 -12.2 -12.3 -12.6 -12.2 0.43", "35 (5 O) 2.07 2.39 19.8 20.5 19.9 21.1 0.08", "36 (4 O) 1.88 2.24 31.4 32.0 31.8 32.5 0.41", "37 (4 O) 2.02 2.12 -14.4 -14.7 -14.9 -15.0 0.72", "38 (4 O) 1.94 2.00 16.2 16.7 16.6 16.1 0.19", "39 (4 O) 1.89 2.04 22.2 22.5 22.8 22.4 0.39", "40 (4 O) 1.93 2.03 -15.0 -15.2 -15.7 -14.9 0.51", "41 (4 O) 1.96 2.12 5.0 5.1 5.2 5.3 0.39", "42 (4 O) 1.87 2.09 -24.7 -24.9 -26.1 -26.0 0.57", "43 (4 O) 1.93 2.02 15.9 16.2 16.2 16.7 0.34", "44 (4 O) 1.89 2.16 -16.6 -16.9 -17.0 -18.0 0.69", "45 (4 O) 1.92 2.12 -19.9 -20.2 -20.8 -21.0 0.60", "46 (5 O) 1.90 2.40 -22.3 -22.7 -23.3 -23.0 0.72", "47 (4 O) 1.95 2.05 -20.1 -20.5 -21.0 -20.9 0.97", "48 (4 O) 1.92 2.11 20.4 20.9 20.9 20.4 0.47", "49 (5 O) 1.99 2.13 13.9 14.2 14.0 14.6 0.59", "50 (4 O) 1.91 2.08 16.1 16.3 16.4 17.2 0.12", "51 (5 O) 1.88 2.42 -32.5 -32.7 -33.8 -33.4 0.50", "52 (4 O) 1.91 2.04 17.6 18.0 18.1 17.9 0.85", "53 (4 O) 1.89 2.05 25.4 25.7 26.0 26.2 0.44", "54 (4 O) 1.94 2.04 14.6 15.0 15.0 14.1 0.59", "55 (4 O) 1.87 2.05 -22.7 -22.8 -24.0 -23.7 0.23", "56 (4 O) 1.93 2.05 20.6 21.0 20.8 21.7 0.46", "57 (4 O) 1.94 2.05 -13.8 -14.0 -14.4 -14.0 0.79", "58 (4 O) 1.91 2.18 25.4 25.8 26.0 25.8 0.51", "59 (4 O) 1.93 2.01 24.8 25.3 25.4 24.7 0.28", "60 (4 O) 1.92 2.02 -13.1 -13.3 -13.7 -14.3 0.39", "61 (4 O) 1.91 2.01 14.0 14.1 14.0 14.1 0.48", "62 (3 O) 1.81 1.92 54.6 55.0 55.4 56.2 0.57", "63 (4 O) 1.89 2.14 25.8 26.2 26.3 26.1 0.80", "64 (4 O) 1.92 2.13 23.4 23.7 23.6 24.2 0.69", "65 (4 O) 1.89 2.05 26.6 27.0 -28.0 28.3 0.99", "66 (4 O) 1.85 2.27 -35.0 -35.2 -36.8 -35.5 0.50", "67 (4 O) 1.98 2.22 31.2 32.0 31.4 32.8 0.41", "68 (4 O) 1.93 2.17 35.8 36.3 36.2 38.0 0.58", "69 (4 O) 1.94 1.99 -12.3 -12.5 -12.9 -13.2 0.55", "70 (4 O) 1.88 2.01 -21.4 -21.5 -22.4 -21.5 0.20", "71 (4 O) 1.92 2.08 22.9 23.2 23.0 23.5 0.41"], "mean_size_of_C_Q_MHz": {"all": {"r²SCAN": 21.5, "LAK": 21.9, "HSE06": 22.1, "semicore r²SCAN": 22.2}, "the 41 with 4 O": {"r²SCAN": 21.0, "LAK": 21.4, "HSE06": 21.6, "semicore r²SCAN": 21.7}, "the 6 with 5 O": {"r²SCAN": 19.5, "LAK": 19.8, "HSE06": 20.1, "semicore r²SCAN": 20.1}}}, "¹⁷O": {"columns": "the atom (and its neighbours), its shortest and longest bonds in Å, C_Q in MHz in r²SCAN, LAK, HSE06 and semicore r²SCAN, and η in r²SCAN", "rows": ["72 (Ga2Zn) 1.87 2.03 -4.16 -4.05 -4.27 -4.18 0.85", "73 (GaZn3) 1.83 2.07 1.54 1.37 1.65 1.55 0.84", "74 (Ga2Zn) 1.81 1.99 4.88 4.57 5.08 4.89 0.48", "75 (Ga2Zn2) 1.85 2.08 -3.94 -3.78 -4.09 -3.95 0.60", "76 (GaZn3) 1.91 2.04 1.79 1.71 1.84 1.79 0.81", "77 (Ga2Zn2) 1.87 2.45 -2.22 -2.16 -2.31 -2.23 0.87", "78 (GaZn3) 1.89 2.06 -2.43 -2.46 -2.47 -2.44 0.77", "79 (Zn4) 1.94 2.12 5.05 4.65 5.25 5.04 0.22", "80 (Zn3) 1.88 1.90 3.92 3.65 4.09 3.92 0.37", "81 (Ga3) 1.84 2.00 4.77 4.39 5.03 4.79 0.52", "82 (GaZn2) 1.82 1.92 4.99 4.60 5.14 4.99 0.87", "83 (GaZn3) 1.86 2.10 -1.76 -1.75 -1.79 -1.77 0.53", "84 (Ga2Zn) 1.82 1.94 4.68 4.30 4.90 4.69 0.92", "85 (Ga3) 1.87 1.96 6.02 5.67 6.21 6.04 0.35", "86 (Zn4) 1.93 2.27 5.02 4.62 5.24 5.01 0.28", "87 (GaZn2) 1.81 1.95 4.72 4.38 4.88 4.73 0.61", "88 (GaZn2) 1.81 1.88 4.42 4.09 4.59 4.43 0.56", "89 (GaZn3) 1.87 2.17 2.06 1.99 2.11 2.05 0.70", "90 (GaZn3) 1.84 2.14 3.14 2.91 3.26 3.15 0.31", "91 (GaZn2) 1.81 1.95 4.07 3.75 4.28 4.08 0.93", "92 (Zn4) 1.92 2.05 2.02 1.93 2.07 2.00 0.92", "93 (Ga2Zn2) 1.86 2.15 -2.05 -1.94 -2.17 -2.06 0.90", "94 (Zn3) 1.87 1.91 5.02 4.63 5.21 5.03 0.44", "95 (GaZn2) 1.82 1.94 -4.92 -4.60 -5.14 -4.92 0.91", "96 (GaZn2) 1.83 1.93 4.77 4.46 4.94 4.78 0.51", "97 (Ga2Zn2) 1.83 2.13 -2.60 -2.48 -2.73 -2.62 0.81", "98 (GaZn3) 1.87 2.05 -3.06 -2.89 -3.18 -3.07 0.50", "99 (GaZn3) 1.88 2.18 -2.32 -2.16 -2.46 -2.33 0.54", "100 (GaZn3) 1.86 1.99 -2.40 -2.29 -2.50 -2.40 0.91", "101 (GaZn3) 1.92 2.39 -3.01 -2.85 -3.15 -3.03 0.59", "102 (GaZn3) 1.87 2.14 3.29 3.13 3.40 3.28 0.36", "103 (GaZn2) 1.81 1.97 4.29 -3.96 4.49 4.29 0.99", "104 (GaZn3) 1.87 2.18 1.64 1.51 1.75 1.64 0.58", "105 (GaZn2) 1.80 1.96 4.54 4.30 4.65 4.54 0.60", "106 (GaZn3) 1.84 2.20 -3.37 3.22 -3.50 -3.36 1.00", "107 (GaZn3) 1.84 2.09 -2.71 -2.57 -2.87 -2.73 0.92", "108 (GaZn2) 1.81 1.94 4.23 4.00 -4.37 4.23 0.98", "109 (Zn4) 1.93 2.02 -1.83 -1.72 -1.89 -1.84 0.88", "110 (Zn3) 1.81 1.89 2.85 2.55 2.98 2.87 0.25", "111 (Ga2Zn) 1.82 1.98 6.06 5.64 6.27 6.07 0.31", "112 (Ga2Zn2) 1.89 2.12 1.15 1.01 1.29 1.17 0.81", "113 (GaZn3) 1.84 2.04 2.00 1.92 -2.09 2.00 0.99", "114 (Ga2Zn) 1.84 1.95 4.85 4.48 5.03 4.86 0.23", "115 (Zn4) 1.85 2.02 2.12 2.04 2.15 2.12 0.53", "116 (GaZn3) 1.93 2.03 1.74 1.55 1.84 1.75 0.62", "117 (Ga2Zn) 1.85 2.00 -5.49 -5.20 -5.73 -5.52 0.90", "118 (GaZn2) 1.84 1.92 3.68 3.44 3.79 3.70 0.72", "119 (GaZn2) 1.83 2.02 4.88 4.52 5.06 4.88 0.22", "120 (GaZn2) 1.81 1.98 4.17 3.88 4.33 4.16 0.92", "121 (Ga2Zn) 1.81 1.99 5.22 4.88 5.42 5.23 0.80", "122 (Zn4) 1.93 2.13 -2.19 -2.01 -2.31 -2.19 0.29", "123 (GaZn3) 1.89 2.02 2.95 2.84 3.02 2.95 0.25", "124 (GaZn2) 1.82 1.96 4.53 4.17 4.72 4.53 0.62", "125 (GaZn3) 1.85 2.07 -2.35 -2.18 -2.51 -2.35 0.31", "126 (GaZn3) 1.87 2.16 3.31 3.05 3.50 3.32 0.62", "127 (Ga2Zn) 1.80 2.30 -4.53 -4.24 -4.78 -4.56 0.86", "128 (GaZn3) 1.84 2.10 -1.99 -1.82 -2.16 -2.01 0.81", "129 (Zn4) 1.93 1.98 3.07 2.98 3.13 3.05 0.83", "130 (Zn4) 2.01 2.04 3.58 3.27 3.75 3.57 0.37", "131 (Ga2Zn) 1.86 1.93 5.72 5.42 5.89 5.73 0.19", "132 (Ga2Zn2) 1.89 2.45 4.31 4.10 4.44 4.31 0.23", "133 (GaZn2) 1.81 1.94 4.88 4.61 5.01 4.88 0.52", "134 (Zn4) 1.93 2.22 3.28 3.03 3.42 3.27 0.43", "135 (Ga2Zn) 1.84 1.96 4.77 4.36 4.98 4.78 0.67", "136 (Ga2Zn2) 1.84 2.42 4.61 4.42 4.71 4.61 0.50", "137 (Ga2Zn) 1.82 1.98 4.60 4.31 4.78 4.61 0.69", "138 (GaZn2) 1.85 1.94 4.95 4.65 5.12 4.95 0.50", "139 (Zn4) 1.91 2.07 2.30 2.08 2.42 2.29 0.37", "140 (Ga2Zn) 1.89 1.92 -3.31 -3.20 -3.38 -3.31 0.76", "141 (GaZn3) 1.93 2.02 1.46 1.43 1.49 1.45 0.59", "142 (GaZn3) 1.85 2.02 1.96 1.89 2.04 1.97 0.70", "143 (GaZn3) 1.92 2.08 -2.12 -1.98 -2.24 -2.14 0.59", "144 (GaZn2) 1.84 1.99 3.53 3.20 3.74 3.54 0.49", "145 (GaZn2) 1.84 1.97 4.10 3.81 4.22 4.10 0.36", "146 (Zn4) 1.94 2.13 3.82 3.65 3.91 3.80 0.35", "147 (Ga3) 1.83 2.08 5.33 4.94 5.55 5.35 0.85", "148 (Ga2Zn2) 1.92 2.24 -3.19 -3.02 -3.34 -3.19 0.81", "149 (Zn4) 1.93 2.08 2.08 1.94 2.14 2.07 0.91", "150 (GaZn2) 1.80 1.93 5.16 4.82 5.38 5.17 0.36", "151 (GaZn2) 1.83 1.97 3.77 3.55 3.90 3.77 0.65", "152 (Ga2Zn) 1.81 2.05 3.71 3.54 3.83 3.72 0.53", "153 (GaZn3) 1.82 2.40 3.45 3.23 3.57 3.45 0.48", "154 (Ga2Zn) 1.86 2.00 5.01 4.72 5.19 5.02 0.42", "155 (Ga3) 1.87 1.94 4.32 4.06 4.47 4.33 0.33"], "mean_size_of_C_Q_MHz": {"all": {"r²SCAN": 3.6, "LAK": 3.37, "HSE06": 3.74, "semicore r²SCAN": 3.6}, "the 40 with 3 metals": {"r²SCAN": 4.6, "LAK": 4.29, "HSE06": 4.77, "semicore r²SCAN": 4.6}, "the 44 with 4 metals": {"r²SCAN": 2.69, "LAK": 2.53, "HSE06": 2.8, "semicore r²SCAN": 2.69}}}, "run_times": ["r²SCAN ground state, with core levels and field gradients, in VASP (156 atoms): 458 s on 16 vCPUs (AMD EPYC).", "LAK ground state, with core levels and field gradients, in VASP (156 atoms): 1,001 s on 16 vCPUs (AMD EPYC).", "HSE06 ground state, with core levels and field gradients, in VASP (156 atoms): 2,397 s on 16 vCPUs (Intel Xeon).", "semicore r²SCAN ground state, with core levels and field gradients, in VASP (156 atoms): 1,710 s on 16 vCPUs (AMD EPYC)."]}